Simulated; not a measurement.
{"formula": "Ca5AgIn4", "space_group": "P4/mmm", "property": "relaxed structure and formation energy", "method": {"name": "r²SCAN", "program": "dft", "known_error": "On alloys and other crystals with few anions or none in our tests, it missed measured formation enthalpies by 0.05 eV per atom and volumes by 1.5% on average. Its competing phases and elements may have used any of our builds. Put on one zero, their energies agreed within 0.13 meV per atom in nine of ten, but about one magnetic run in fifty ended in another state."}, "notes": ["A learned potential took the relaxation's first steps, and DFT finished it. No distortion of lower symmetry was looked for, except any that an order of spins or orbitals brings, so the crystal may be unstable against one.", "The hull is built from a list of measured and predicted phases of these elements, in the same method. Most of those were relaxed by a learned potential and then loosely by DFT, which in a few left the potential's cell as it was.", "In our tests the cohesive energies of 22 transition metals missed by 0.4 eV per atom on average, and a compound carries its elements' errors in proportion.", "The states at the Fermi level are averaged over about 0.1 eV.", "A label such as Ca1 counts that element's sites, in the structure's order.", "The formation energy is relative to fcc Ca, fcc Ag and tetragonal In.", "Our list of phases has no other structure of this formula, so none was compared."], "values": {"formation_energy_eV_per_atom": -0.515, "energy_above_hull_meV_per_atom": 15, "cohesive_energy_eV_per_atom": 2.8, "band_gap_eV": 0.0, "states_at_fermi_level_per_eV_per_atom": 0.48, "unenhanced_sommerfeld_coefficient_mJ_per_K2_per_mol_of_atoms": 1.12, "density_g_per_cm3": 4.61, "volume_Å3_per_atom": 27.65, "magnetic_order": "none", "dimensions_of_bonding": 3, "is_polar": false, "nearest_neighbours_Å": {"Ca–Ag": 3.23, "Ca–In": 3.3}, "neighbours": {"Ca1": "8 In at 3.33 Å and 6 Ca (4 at 3.81 and 2 at 3.87 Å)", "Ca2": "8 In at 3.30 Å and 6 Ca (4 at 3.81, 1 at 3.87 and 1 at 3.88 Å)", "Ca3": "4 Ag at 3.23 Å, 4 In at 3.33 Å and 6 Ca (1 at 3.59, 4 at 3.81 and 1 at 3.88 Å)", "Ag": "8 Ca at 3.23 Å and 2 In at 3.75 Å", "In1": "8 Ca (4 at 3.30 and 4 at 3.33 Å)", "In2": "8 Ca (4 at 3.30 and 4 at 3.33 Å) and 1 Ag at 3.75 Å"}, "shortest_distances_of_other_pairs_Å": {"Ag–Ag": 3.81, "In–In": 3.81}, "lowest_mixture_of_other_formulas": [{"formula": "CaIn", "space_group": "I4/mmm", "share_of_atoms": 0.8, "formation_energy_eV_per_atom": -0.586, "structure_is_from": "the Materials Project"}, {"formula": "CaAg", "space_group": "Cmcm", "share_of_atoms": 0.2, "formation_energy_eV_per_atom": -0.306, "structure_is_from": "the Materials Project"}], "energy_above_that_mixture_meV_per_atom": 15}, "structure": {"cell": {"a": 3.806, "c": 19.089}, "sites": [["Ca", "1a", 0, 0, 0], ["Ca", "2g", 0, 0, 0.203], ["Ca", "2g", 0, 0, 0.406], ["Ag", "1d", 0.5, 0.5, 0.5], ["In", "2h", 0.5, 0.5, 0.1025], ["In", "2h", 0.5, 0.5, 0.3035]], "relaxed_in": "r²SCAN", "before_relaxation": {"source": "a calculated one from the Alexandria database", "space_group": "P4/mmm", "cell": {"a": 3.854, "c": 18.914}, "sites": [["Ca", "1a", 0, 0, 0], ["Ca", "2g", 0, 0, 0.2018], ["Ca", "2g", 0, 0, 0.4045], ["Ag", "1d", 0.5, 0.5, 0.5], ["In", "2h", 0.5, 0.5, 0.1022], ["In", "2h", 0.5, 0.5, 0.3014]]}}, "notes_on_the_results": {"notes": ["The relaxed crystal is itself among the listed phases, one from Alexandria.", "No moments survive from a start with parallel spins."]}, "run_times": {"relaxation_and_ground_state": ["The learned potential PET-MAD, first guess at the structure, which DFT may not use (10 atoms): 10 s on 4 vCPUs (AMD EPYC).", "r²SCAN single point, 4 runs (10 atoms): from 10 s (128 k-points, light settings) to 19 s (324 k-points) on 4 vCPUs (AMD EPYC), summing to 62 s.", "r²SCAN relaxation (10 atoms, 144 k-points, 6 steps): 9 s on 16 vCPUs (AMD EPYC).", "r²SCAN single point with band energies (10 atoms, 162 k-points, bands at 111 k-points): 16 s on 16 vCPUs (AMD EPYC).", "Together these used 11 vCPU-minutes."]}}